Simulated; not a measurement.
{"formula": "PbTe", "space_group": "Fm-3m", "property": "the elastic constants, and the bulk, shear and Young's moduli", "method": {"name": "small strains, starting from the crystal as relaxed in r²SCAN", "program": "VASP 6.6.1", "run_in": "r²SCAN", "as_run": ["VASP strained the relaxed crystal, in r²SCAN."], "in_general": "The cell is strained slightly along each independent direction, its atoms are relaxed, and the elastic constants are read from the stresses, in the ground state's own method and magnetic order. The moduli are Hill's means for a dense polycrystal at 0 K. They say how a perfect crystal gives at first, and nothing of when it yields or breaks. Our DFT code, VASP or ABINIT gives the forces and stresses, and our own scripts fit the constants to them. Outside our DFT code they also relax the atoms, and they correct VASP's stress for its cutoff."}, "notes": ["VASP strained the relaxed crystal, in r²SCAN."], "caution": "Some of these results are doubtful; see the notes after them.", "values": {"bulk_modulus_in_GPa": 42, "shear_modulus_in_GPa": 26, "Young's_modulus_in_GPa": 65}, "structure": {"cell": {"a": 6.538}, "sites": [["Pb", "4a", 0, 0, 0], ["Te", "4b", 0.5, 0.5, 0.5]], "relaxed_in": "r²SCAN", "starting_structure": "a measured one from the Crystallography Open Database"}, "notes_on_the_results": {"notes": ["Elastic constants in GPa (atoms relaxed under strains of about 1%): C₁₁ = 114, C₁₂ = 5.9, C₄₄ = 15.4.", "A polycrystal, by Hill's mean: bulk modulus 42.0 GPa, shear modulus 26.2 GPa, Young's modulus 65.2 GPa, Poisson's ratio 0.24. The crystal is so anisotropic that the mean is only a rough guide, since Reuss's and Voigt's bounds put the shear modulus between 21.6 and 30.9 GPa."]}, "run_times": {"this_calculation": ["The learned potential PET-OMat, finite-difference Hessian to precondition DFT's relaxation, 2 runs (2 atoms): 1 s each on 4 vCPUs (Intel Xeon).", "VASP, r²SCAN relaxation in a fixed cell for the elastic constants, 2 runs (2 atoms, 7×7×7 k-mesh, 1 step): 26 to 27 s each on 4 vCPUs (AMD EPYC).", "Together these used 3.7 vCPU-minutes."]}}